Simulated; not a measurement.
{"formula": "LaIrP", "space_group": "P2_13", "property": "Bader charges", "method": {"name": "r²SCAN, with Bader's analysis of the density", "program": "our DFT code", "known_error": "In our tests on over 100 crystals, our DFT code's and VASP's mean charges of an element differed by 0.01 e in the median, and by about 0.3 e at most, in perchlorates, where our DFT code's match a calculation with all the electrons."}, "notes": ["A Bader charge is not an oxidation state: in a salt it's usually smaller, and in an alloy it also counts how the atoms share the space.", "Our own script averages the atoms' charges, and gives any maximum of the density on a bond between two like atoms of a non-metal or metalloid to those atoms.", "Electrons between the atoms, as in an electride, count as an atom's unless the density has a maximum there.", "The values leave out spin–orbit coupling."], "values": {"mean_charges_e": {"La": 1.58, "Ir": -0.99, "P": -0.59}, "mean_basin_volumes_Å3": {"La": 21.4, "Ir": 24.0, "P": 17.4}}, "structure": {"cell": {"a": 6.31}, "sites": [["La", "4a", 0.0979, 0.0979, 0.0979], ["Ir", "4a", 0.4168, 0.4168, 0.4168], ["P", "4a", 0.8255, 0.8255, 0.8255]], "relaxed_in": "r²SCAN", "starting_structure": "a calculated one from the Alexandria database"}, "ground_state": {"method": "r²SCAN", "program": "our DFT code", "energy_above_hull_meV_per_atom": 0, "magnetic_order": "none"}, "run_times": {"this_property": ["Our DFT code, r²SCAN single point with Bader charges (12 atoms, 432 k-points): 36 s on 4 vCPUs (AMD EPYC)."]}}